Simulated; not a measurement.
{"series": "Films of ZrP (space group Fm-3m) with diffuse faces", "what_changes": "the face and the current's direction", "about": "These values are gathered from the members' own records, and the series may have further members that aren't given here. A pair of members is compared in the methods that have both. The methods disagree on it if two put it in opposite orders, each by more than any stated margin, and it's otherwise too close to tell if one is within that margin. Signs are counted likewise. A percentage is null where the mean size is within the margin. Agreement between methods doesn't show that they're right.", "quantities": [{"quantity": "the resistivity at 10 nm and 295 K, in µΩ cm", "methods_and_checks": ["Plane-wave PAW DFT, on perfect crystals, each at its functional's own 0 K lattice. Each film or square line is a flawless single crystal at 295 K, with the bulk's bands, and with walls that are assumed to scatter every electron diffusely. Grain boundaries, liners, surface states and confinement are left out, so the narrowest widths only show that model's limit. It's solved in the relaxation-time approximation, in which each state takes the transport time of the nearest patch of the Fermi surface in the bulk's full Boltzmann solution for scattering by phonons. A mean is over 192 evenly spread orientations, as for long grains in series. This model passed its lab check on elemental metals' films. With diffuse faces the main method differed from 16 measured rises in resistivity of thin single-crystal films, of 6 elemental metals and nearly all from one laboratory, by 39% on average (12 too low), where our limit for passing is 50%, and gave about half of the one magnet's. It differed from 12 less certain values by a factor of 1.5 on average. An earlier study of this model missed a stricter limit on more films. Lines are unchecked. No compound has a firm check. The indices count a conventional cell whose a, b and c are 5.29, 5.29 and 5.29 Å."], "members": [{"member": "(001), with the current along [110]", "r²SCAN": 30.3, "PBEsol": 25.5, "RPBE": 32.0, "r²SCAN with spin–orbit coupling": 30.4}, {"member": "(001), with the current at right angles to [110]", "r²SCAN": 30.3, "PBEsol": 25.5, "RPBE": 32.0, "r²SCAN with spin–orbit coupling": 30.4}, {"member": "(110), with the current along [1-10]", "r²SCAN": 34.0, "PBEsol": 29.3, "RPBE": 35.7, "r²SCAN with spin–orbit coupling": 34.1}, {"member": "(110), with the current at right angles to [1-10]", "r²SCAN": 30.5, "PBEsol": 25.7, "RPBE": 32.2, "r²SCAN with spin–orbit coupling": 30.6}, {"member": "(111), with the current along [10-1]", "r²SCAN": 33.0, "PBEsol": 28.3, "RPBE": 34.7, "r²SCAN with spin–orbit coupling": 33.1}, {"member": "(111), with the current at right angles to [10-1]", "r²SCAN": 33.0, "PBEsol": 28.3, "RPBE": 34.7, "r²SCAN with spin–orbit coupling": 33.1}], "agreement": {"margin": 0.3, "all methods": {"on_each_member's_sign": {"agree": 6, "disagree": 0}, "on_each_pair's_order": {"agree": 11, "disagree": 0, "too_close_to_tell": 4}}, "PBEsol against r²SCAN": {"on_each_member's_sign": {"agree": 6, "disagree": 0}, "on_each_pair's_order": {"agree": 11, "disagree": 0, "too_close_to_tell": 4}, "mean_difference": -4.75, "mean_absolute_difference_as_percent_of_the_mean_size": 14.9, "mean_absolute_difference_in_changes_between_members_as_percent_of_their_mean_size": 3.1}, "RPBE against r²SCAN": {"on_each_member's_sign": {"agree": 6, "disagree": 0}, "on_each_pair's_order": {"agree": 11, "disagree": 0, "too_close_to_tell": 4}, "mean_difference": 1.7, "mean_absolute_difference_as_percent_of_the_mean_size": 5.3, "mean_absolute_difference_in_changes_between_members_as_percent_of_their_mean_size": 0.0}, "r²SCAN with spin–orbit coupling against r²SCAN": {"on_each_member's_sign": {"agree": 6, "disagree": 0}, "on_each_pair's_order": {"agree": 11, "disagree": 0, "too_close_to_tell": 4}, "mean_difference": 0.1, "mean_absolute_difference_as_percent_of_the_mean_size": 0.3, "mean_absolute_difference_in_changes_between_members_as_percent_of_their_mean_size": 0.0}}}]}